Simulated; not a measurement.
{"formula": "Na2MnCl5", "space_group": "Cmcm", "property": "electric field gradients and quadrupole couplings", "method": {"name": "r²SCAN+U+rVV10 (U = 1.7 eV on Mn)", "program": "dft", "known_error": "In our tests on 74 crystals, none a known magnet or with a U, 83 quadrupole couplings lay typically 10% from the measured ones, but small ones can be far off, and in four salts with nearly degenerate d orbitals Fe's Mössbauer splittings were mostly 1.6 to 3 times too large."}, "notes": ["The gradients are for atoms at rest. Vzz is the tensor's principal value of largest size. A coupling is the size of eQVzz/h, for the isotope's tabulated quadrupole moment Q (Stone, IAEA, INDC(NDS)-0833, 2021). A site's number counts its element's sites in the structure's order.", "The gradients are those of the magnetic state, whose order, uneven filling of the orbitals or slight distortion can give a site a gradient or an asymmetry that the structure's symmetry forbids. Where it makes a site's atoms differ, the largest is given. An NQR line leaves out the hyperfine field of that order, which would split it.", "The remaining notes are on the crystal's structure and ground state.", "In our tests on five chlorides and bromides, the gap in r²SCAN with a U was up to 1.5 eV too narrow.", "r²SCAN+U+rVV10 can choose the wrong magnetic order, or give one to a crystal that really has none."], "caution": "Some of these results are doubtful; see the notes after them.", "values": {"sites": {"Na": {"Vzz_1e21_V_per_m2": 0.73, "asymmetry": 0.84, "isotope": "23Na", "quadrupole_coupling_size_MHz": 1.84, "highest_NQR_line_MHz": 1.02}, "Mn": {"Vzz_1e21_V_per_m2": -0.39, "asymmetry": 0.1, "isotope": "55Mn", "quadrupole_coupling_size_MHz": 3.12, "highest_NQR_line_MHz": 0.934}, "Cl1": {"Vzz_1e21_V_per_m2": 9.02, "asymmetry": 0.11, "Vzz_axis": "along a (towards a neighbouring Mn)", "isotope": "35Cl", "quadrupole_coupling_size_MHz": 17.8, "highest_NQR_line_MHz": 8.93}, "Cl2": {"Vzz_1e21_V_per_m2": 17.2, "asymmetry": 0.09, "Vzz_axis": "towards a neighbouring Mn", "isotope": "35Cl", "quadrupole_coupling_size_MHz": 34.0, "highest_NQR_line_MHz": 17.0}, "Cl3": {"Vzz_1e21_V_per_m2": 13.2, "asymmetry": 0.26, "Vzz_axis": "towards a neighbouring Mn", "isotope": "35Cl", "quadrupole_coupling_size_MHz": 26.2, "highest_NQR_line_MHz": 13.2}}}, "structure": {"cell": {"a": 5.394, "b": 12.545, "c": 12.092}, "sites": [["Na", "8f", 0, 0.1633, 0.0771], ["Mn", "4c", 0, 0.8145, 0.25], ["Cl", "4c", 0, 0.3, 0.25], ["Cl", "8f", 0, 0.0561, 0.6188], ["Cl", "8f", 0, 0.3146, 0.61]], "relaxed_in": "r²SCAN+U+rVV10 (U = 1.7 eV on Mn)", "starting_structure": "a calculated one from the Alexandria database"}, "ground_state": {"method": "r²SCAN+U+rVV10", "program": "dft", "energy_above_hull_meV_per_atom": 36, "magnetic_order": "antiferromagnetic"}, "notes_on_the_results": {"notes": ["By Löwdin's projections, Cl1's p orbital along the axis of Vzz holds 1.83 electrons, and the two across it 1.94 each on average; Cl2's p orbital along the axis of Vzz holds 1.66 electrons, and the two across it 1.95 each on average; Cl3's p orbital along the axis of Vzz holds 1.72 electrons, and the two across it 1.94 each on average. These counts move charge from anions to cations, so they compare only between sites with like neighbours, and to about 0.03 electron. In our tests such counts followed large changes of a gradient, but not always those of about 10%.", "Where the asymmetry is near 1, Vzz's sign and axis say little.", "The remaining notes are on the crystal's structure and ground state.", "The electrons with a U may settle in several states, and this is the lowest that a search found in this cell."]}, "run_times": {"this_property": ["r²SCAN+U+rVV10 single point with electric field gradients (32 atoms, 48 k-points, spin-polarised): 85 s on 16 vCPUs (Intel Xeon).", "r²SCAN+U+rVV10 single point (32 atoms, 48 k-points, spin-polarised): 74 s on 16 vCPUs (Intel Xeon).", "Together these used 42 vCPU-minutes."]}}